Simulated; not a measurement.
{"formula": "Ru3Sn7", "space_group": "Im-3m", "property": "optical response and colour of a metal", "method": {"name": "r²SCAN", "program": "dft", "known_error": "In our tests on 21 metals, its reflectance near 633 nm missed the measured one by 4 percentage points in the median, but by 19 to 28 in copper, TiN and AuAl₂, and in an earlier test by 38 in VN."}, "notes": ["The spectrum is that of independent particles, without local fields or spin–orbit coupling. The free electrons' damping isn't calculated, but taken as 0.1 eV. The transitions between bands are smeared by 0.1 eV, and their lifetimes, which would smooth peaks and dips, are left out.", "A reflectance is a flat surface's at normal incidence, and the colour is that of its mirror reflection in daylight. They and ε are means over polarisations. The film is free-standing and has that mean ε, and the sunlight is AM1.5G. The sphere is far smaller than the wavelength, and a value for a range is a mean over photon energy. The dip is the lowest clear local minimum from 390 to 750 nm, and its place is only rough.", "The lowest plasmon is taken as the first energy at which ε₁ rises through zero with an ε₂ under 2, or under 5 if that zero is sharp. The strongest peak of energy loss can lie far higher. Over 8 eV ε₁ often grazes zero, so the plasmon can be many eV wide, and another zero could have counted. Its energy hasn't been tested against measurement."], "values": {"unscreened_plasma_energy_of_free_electrons_eV": 2.79, "lowest_plasmon_eV": 16.76, "interband_onset_eV": null, "reflectance_percent": {"450 nm": 52, "550 nm": 46, "633 nm": 38, "650 nm": 38}, "permittivity_at_633_nm": {"ε1": 11, "ε2": 11}, "dip_in_reflectance": {"wavelength_nm": 720, "reflectance_percent": 38}, "interband_ε2": {"0.5 eV": 57, "0.75 eV": 38, "1 eV": 35, "1.25 eV": 20, "1.5 eV": 13, "2 eV": 11, "3 eV": 20, "5 eV": 17}, "colour_CIELAB": {"L*": 73, "a*": -4, "b*": -7, "C*": 8}, "sunlight_absorbed_by_an_opaque_piece_percent": 49, "daylight_through_a_10_nm_film_percent": 26, "absorption_of_a_small_sphere_in_water_um2_per_um3": {"400 to 700 nm": 9.1, "700 to 1350 nm": 7.3}, "mean_interband_ε2_from_800_to_2500_nm": 31}, "structure": {"cell": {"a": 9.397}, "sites": [["Ru", "12e", 0.345, 0, 0], ["Sn", "12d", 0.25, 0, 0.5], ["Sn", "16f", 0.1606, 0.1606, 0.1606]], "relaxed_in": "r²SCAN", "starting_structure": "a measured one from the Crystallography Open Database"}, "ground_state": {"method": "r²SCAN", "program": "dft", "energy_above_hull_meV_per_atom": 0, "magnetic_order": "none"}, "notes_on_the_results": {"notes": ["The mean ε₁ first rises through zero at 1.41 eV, but with an ε₂ of 15 that is too damped to count as a plasmon. The lowest zero that is sharp, or has little loss, is the plasmon at 16.76 eV.", "Up to 8 eV, the mean ε₂ of the transitions between bands has local peaks of 23 at 2.7 eV and 19 at 4.6 eV. It is already over 1 at 0.3 eV, the lowest energy that is looked at, so no onset is given. A clear window, in which it stays under 1 just above the plasmon, is looked for only where the plasmon lies under 5 eV.", "Between 0.5 and 5 eV, a small sphere of it in water absorbs with its most prominent peak at 1.56 eV, where its cross-section for each volume is 11 μm² per μm³ and ε is 2.5 + 12i. By 5 eV that cross-section has risen further, to 32. The sphere's plasmon needs ε₁ near −3.5 and a small ε₂."]}, "run_times": {"this_property": ["r²SCAN single point with independent-particle optics (20 atoms, 6×6×6 k-mesh, 148 empty bands): 37 min on 4 vCPUs (AMD EPYC)."]}}